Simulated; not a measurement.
{"formula": "Ba2MgP2", "space_group": "Ibam", "property": "band gap under pressure", "method": {"name": "r²SCAN+rVV10, from cells of slightly less and more volume with the shape and atoms relaxed, at 0 K", "program": "dft", "known_error": "In our tests of r²SCAN on nine mostly stiff crystals without moments, the gap's dE/d ln V was on average 1.0 eV from the measured one and its dE/dP 7 meV per GPa, though a soft crystal's error per GPa can be many times that."}, "caution": "The crystal's structure or ground state is in some doubt; see the notes after the results.", "structure": {"cell": {"a": 7.023, "b": 13.08, "c": 6.462}, "sites": [["Ba", "8j", 0.1725, 0.3564, 0], ["Mg", "4a", 0, 0, 0.25], ["P", "8j", 0.2095, 0.1078, 0]], "relaxed_in": "r²SCAN+rVV10", "starting_structure": "a calculated one from the Alexandria database"}, "values": {"gap_slope_with_pressure_meV_per_GPa": -49.3, "gap_slope_with_log_volume_eV": 2.22, "least_direct_gap_slope_with_log_volume_eV": 2.22, "hydrostatic_bulk_modulus_GPa": 45.1}, "ground_state": {"method": "r²SCAN+rVV10", "program": "dft", "energy_above_hull_meV_per_atom": 0, "band_gap_eV": 0.87, "magnetic_order": "none"}, "notes_on_the_results": {"notes": ["With 2% less and more volume (steps of 0.02 in ln V), and the shape and atoms relaxed, the pressure changes by +0.94 and −0.86 GPa, which is a bulk modulus of 45.1 GPa. Each 1% of volume changes a by 0.38%, b by 0.28% and c by 0.34%.", "The r²SCAN+rVV10 gap changes by −46 meV when squeezed and by +43 meV when stretched, so dE/d ln V is 2.22 eV and dE/dP is −49.3 meV per GPa.", "The gap stays direct, so the least direct gap has nearly the same slope.", "The remaining notes are on the crystal's structure and ground state.", "At its size, the gap in r²SCAN+rVV10 is typically 20 to 40% too narrow, by our tests, and can be under half the real one."]}, "run_times": {"this_property": ["r²SCAN+rVV10 relaxation in a fixed cell, 6 runs (10 atoms, 128 k-points): from 13 s (1 step) to 43 s (4 steps) on 16 vCPUs, summing to 3.1 min.", "r²SCAN+rVV10 single point with band energies, 3 runs (10 atoms, 75 k-points, bands at 37 k-points): 11 to 13 s each on 16 vCPUs, summing to 35 s.", "Together these used 58 vCPU-minutes."]}}